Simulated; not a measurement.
{"formula": "TaNbCrMn", "space_group": "F-43m", "property": "Bader charges", "method": {"name": "r²SCAN, with Bader's analysis of the density", "program": "our DFT code", "known_error": "In our tests on over 100 crystals, our DFT code's and VASP's mean charges of an element differed by 0.01 e in the median, and by about 0.3 e at most, in perchlorates, where our DFT code's match a calculation with all the electrons."}, "notes": ["A Bader charge is not an oxidation state: in a salt it's usually smaller, and in an alloy it also counts how the atoms share the space.", "Our own script averages the atoms' charges, and gives any maximum of the density on a bond between two like atoms of a non-metal or metalloid to those atoms.", "Electrons between the atoms, as in an electride, count as an atom's unless the density has a maximum there.", "The values leave out spin–orbit coupling.", "The remaining notes are on the crystal's structure and ground state.", "r²SCAN puts the magnetic metals Cr, Fe and Co too low in energy beside many of their compounds, so one that has been made can seem unstable, most of all where that element is among its competing phases.", "r²SCAN can give a metal moments that are too large, or that the real one lacks, and can choose the wrong order."], "structure": {"cell": {"a": 6.14}, "sites": [["Ta", "4a", 0, 0, 0], ["Nb", "4b", 0.5, 0.5, 0.5], ["Cr", "4c", 0.25, 0.25, 0.25], ["Mn", "4d", 0.75, 0.75, 0.75]], "relaxed_in": "r²SCAN", "starting_structure": "a calculated one from the Alexandria database"}, "values": {"mean_charges_e": {"Ta": 0.42, "Nb": 0.62, "Cr": -0.3, "Mn": -0.75}, "mean_basin_volumes_Å3": {"Ta": 15.8, "Nb": 14.5, "Cr": 13.2, "Mn": 14.3}}, "ground_state": {"method": "r²SCAN", "program": "our DFT code", "energy_above_hull_meV_per_atom": 104, "magnetic_order": "ferromagnetic"}, "run_times": {"this_property": ["Our DFT code, r²SCAN single point with Bader charges (4 atoms, 15×15×15 k-mesh, spin-polarised): 1.7 min on 4 vCPUs (Intel Xeon)."]}}